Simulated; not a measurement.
{"fragment": "CH3NCCH2", "formula": "C3H5N", "face": "η₂-CuAl(001)", "about": "Part of a network of reactions for the thermal atomic layer deposition of CuAl on itself. The slab was cut from the crystal at rev-vdW-DF2's lattice (a = 12.064, b = 4.085, c = 6.914 Å), and is 11.3 Å thick, with its lowest 70% of atoms held and Al and Cu outermost. That cell is monoclinic, with β = 124.9°. In rev-vdW-DF2 it had the lowest surface energy of 43 endings of 6 low-index faces that aren't polar, each in its smallest cell, at chemical potentials midway between those of the film's equilibria with its two neighbouring solids. In rev-vdW-DF2's tests of this slab with Cl, CO and an adatom, a finer k-mesh than the energies' moved an energy of adsorption by up to 0.02 eV (1.6%), a wider cell (where the site was the same) by 0.01 eV (1.1%), and more held layers by 0.05 eV (3.6%), where the percentages are of those energies' mean size. The film is taken to be this form of the crystal, though it may grow in another, or be amorphous.", "method": "Plane-wave PAW DFT. rev-vdW-DF2 made the structures and vibrations, from starts that learned potentials proposed, and r²SCAN+rVV10, optB88-vdW and RPBE are single points on those structures. optB88-vdW is close kin to rev-vdW-DF2, so their agreement shows little, and RPBE has no dispersion, so it binds large fragments too weakly. A star marks what is adsorbed. Each fragment is alone in its cell on a clean face, where a film that grows is crowded and rough. Energies are electronic, with no zero-point energy unless they say so. The slab is Al60Cu55, with its lowest 80 atoms held, in a cell of 1.23 nm² by 27.5 Å, with a dipole correction. Its k-mesh is 2×2 shifted for structures and 3×3 shifted for energies, which are extrapolated from a Gaussian smearing of 0.2 eV. Each energy had a search for lower electronic states. rev-vdW-DF2's also tested for a magnet, and the other methods have spin only where it found one. Free molecules and solids were relaxed in rev-vdW-DF2 too, in cells and meshes of their own, and each method has one cutoff for them and the slab. Atoms count as bonded within 1.22 times the sum of their covalent radii plus 0.1 Å, and hollows of different stacking aren't told apart. Wavenumbers are with the slab held still, so by the reduced mass the stretch of a bond to one of its atoms is too low, by up to about half where that atom is much the lighter.", "search": "The learned potential PET-MAD relaxed 112 starts, which were made by docking it at random sites. It then tried 64 changes to the lowest. Another learned potential relaxed 144 more starts. DFT relaxed 4 of the proposed structures.", "known_errors": ["Against 9 binding energies of H, O and small molecules on Ru, Rh and Ir, derived from measurements, the mean absolute error was 0.33 eV (29% of the mean size) in rev-vdW-DF2, 0.49 (43%) in r²SCAN+rVV10, 0.33 (29%) in optB88-vdW and 0.29 (25%) in RPBE. In rev-vdW-DF2, all of them were too strong. RPBE's error is mostly that of NH₃ and two alkanes, which it binds too weakly or not at all. In rev-vdW-DF2, 7 differences between them of over 0.2 eV (0.61 on average) were 25% off, and 100% had the right sign. So rev-vdW-DF2 missed our pass mark (0.2 eV and 25%, with differences under 50% off and 85% right in sign). Trends between faces are barely tested. No measured case had a halogen, a precursor or a large ligand, or was on Mo or a compound.", "A random 75 early fragments were searched again, about three times as hard and from another seed. In rev-vdW-DF2 that found a state over 0.1 eV lower (3% of a mean formation energy) in 6 of them, by at most 0.8 eV. The larger ones among them had had about 50 to 65 starts on PET-MAD, where later ones have 112."], "adsorption_energy_eV": {"reaction": "CH3NCCH2(g) → CH3NCCH2*", "rev-vdW-DF2": -2.78, "r²SCAN+rVV10": -2.88, "optB88-vdW": -2.91, "RPBE": -1.81, "range": "1.10 eV, 42% of their mean size (0.13 eV without RPBE)", "signs": "agree"}, "formation_energy_eV": {"reaction": "3 CH4(g) + NH3(g) → CH3NCCH2* + 5 H2(g)", "rev-vdW-DF2": 2.32, "r²SCAN+rVV10": 2.81, "optB88-vdW": 2.12, "RPBE": 3.56, "range": "1.44 eV, 53% of their mean size (0.69 eV without RPBE)", "signs": "agree"}, "desorption": {"about": "Whole, by detailed balance with an ideal gas, assuming that every collision sticks with no barrier, on 15 sites a nm². It may react sooner. The adsorbate's atoms vibrate harmonically on a rigid slab, with imaginary modes and those under 50 cm⁻¹ raised to that, which understates the entropy of what is loosely bound.", "°C": [200, 300, 400], "rev-vdW-DF2_zero_point_change_on_adsorbing_eV": 0.08, "free_energy_of_adsorption_at_10_Pa_eV": {"rev-vdW-DF2": [-1.3, -1.0, -0.7], "r²SCAN+rVV10": [-1.4, -1.1, -0.8], "optB88-vdW": [-1.42, -1.12, -0.82], "RPBE": [-0.32, -0.02, 0.28]}, "log10_rate_constant_per_s": {"rev-vdW-DF2": [-9.8, -4.8, -1.3], "r²SCAN+rVV10": [-10.9, -5.7, -2.0], "optB88-vdW": [-11.1, -5.9, -2.2], "RPBE": [0.6, 3.8, 6.0], "range": [11.7, 9.7, 8.2], "range_without_RPBE": [1.3, 1.1, 0.9]}}, "in_rev-vdW-DF2": {"bonded": "C to 1 Al (×2); N to 1 Al", "bonds_to_the_slab_Å": {"C1–Al(s)": [2.18], "C4–Al(s)": [2.06], "N5–Al(s)": [1.95]}, "own_bonds_Å": {"C1–H2": 1.1, "C1–H3": 1.1, "C1–C4": 1.44, "C4–N5": 1.34, "N5–C6": 1.47, "C6–H7": 1.1, "C6–H8": 1.1, "C6–H9": 1.11}, "bader_charge_e": -1.58, "bader_charges_e": {"C1": -0.51, "H2": 0.01, "H3": 0.01, "C4": -0.07, "N5": -1.36, "C6": 0.3, "H7": 0.02, "H8": 0.01, "H9": 0.0}, "work_function_eV": {"clean": 4.09, "with_it": 3.91}, "largest_move_of_a_slab_atom_Å": 0.43, "wavenumbers_cm-1": "97 165 205 233 254 302 317 374 528 651 739 858 918 1019 1065 1127 1160 1321 1395 1423 1432 1445 2891 2971 2978 3013 3045", "poses_and_their_eV_above_it_on_the_structures_mesh": [["C to 1 Al (×2); N to 1 Al", 0.0], ["C to 1 Cu; C to 1 Al; N to 1 Al", 0.4], ["C to 1 Al; C to 2 Al and 1 Cu; N to 1 Al", 0.42], ["C to 1 Al; N to 1 Al", 0.49]], "structure_Å": "C1 0.00 0.00 2.12; H2 -0.43 -0.56 2.96; H3 -0.22 1.07 2.17; C4 1.30 -0.34 1.62; N5 1.89 -1.53 1.86; C6 1.37 -2.38 2.95; H7 1.32 -1.81 3.89; H8 2.04 -3.24 3.08; H9 0.35 -2.76 2.72; Al(s) -1.04 -0.55 0.29; Al(s) 2.07 0.85 0.14; Al(s) 2.35 -2.49 0.22"}, "run_times": ["a search for a fragment's poses with the learned potential PET-MAD (124 atoms): 688 s on 16 vCPUs (AMD EPYC).", "relaxations with a learned potential, and not DFT (124 atoms): 28 s on one shared H100.", "rev-vdW-DF2 relaxation of a slab, 5 runs (115 to 124 atoms): 77 to 254 s each on 16 vCPUs (AMD EPYC, Intel Xeon).", "rev-vdW-DF2 single point on a slab, with a search for lower electronic states, 3 runs (115 to 124 atoms): 61 to 696 s each on 16 vCPUs (AMD EPYC, Intel Xeon).", "r²SCAN+rVV10 single point on a slab, with a search for lower electronic states, 2 runs (115 to 124 atoms): 171 to 250 s each on 16 vCPUs (AMD EPYC).", "optB88-vdW single point on a slab, with a search for lower electronic states, 2 runs (115 to 124 atoms): 77 to 266 s each on 16 vCPUs (AMD EPYC, Intel Xeon).", "RPBE single point on a slab, with a search for lower electronic states, 2 runs (115 to 124 atoms): 43 to 89 s each on 16 vCPUs (AMD EPYC).", "rev-vdW-DF2 force constants of an adsorbate by finite differences in the DFT code, 2 runs (124 atoms): 707 to 981 s each on 16 vCPUs (AMD EPYC, Intel Xeon)."]}